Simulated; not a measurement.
{"formula": "Ca3Ag2Si4O14", "space_group": "C2/c", "property": "spin–orbit splittings at the band edges", "method": {"name": "r²SCAN with spin–orbit coupling", "program": "dft", "known_error": "In our tests on 11 semiconductors with no atom heavier than tellurium, r²SCAN's split-off energies were typically 5% under the measured ones (in Carrier and Wei, arXiv:cond-mat/0403409), while its gaps are usually too narrow, and its spin splittings have had only one test against measurement (Sakano et al., arXiv:1205.3005)."}, "notes": ["The bands, and so the gap, were made self-consistent with spin–orbit coupling, with no atom moved.", "The crystal has an inversion, which with time reversal keeps every level twofold, so no band's spins are split.", "Coordinates of k are in the reciprocal axes of the conventional cell.", "The remaining notes are on the crystal's structure and ground state.", "In our tests on oxides and fluorides of Cu or Ag that is beyond divalent, the gap in r²SCAN was typically 45 to 65% narrower than HSE06's, which may itself be too wide."], "values": {"r²SCAN_gap_without_the_coupling_eV": 1.28, "r²SCAN_gap_with_the_coupling_eV": 1.26, "valence_top_at": "zone-boundary point k = (1, 0, 0)", "conduction_bottom_at": "Γ", "valence_spin_splitting_meV": 0, "valence_spin_splitting_coefficient_α_eV_Å": 0, "conduction_spin_splitting_meV": 0, "conduction_spin_splitting_coefficient_α_eV_Å": 0}, "structure": {"cell": {"a": 16.921, "b": 7.84, "c": 10.272, "beta": 122.14}, "sites": [["Ag", "4a", 0, 0, 0], ["Ag", "4e", 0, 0.2342, 0.25], ["Ca", "4e", 0, 0.664, 0.25], ["Ca", "8f", 0.1987, 0.0446, 0.9694], ["Si", "8f", 0.1281, 0.3685, 0.1379], ["Si", "8f", 0.183, 0.2683, 0.6662], ["O", "8f", 0.0497, 0.4264, 0.1742], ["O", "8f", 0.0677, 0.047, 0.2215], ["O", "8f", 0.0982, 0.2407, 0.9983], ["O", "8f", 0.112, 0.1372, 0.5337], ["O", "8f", 0.1716, 0.4625, 0.5968], ["O", "8f", 0.1827, 0.2775, 0.8211], ["O", "8f", 0.2166, 0.2998, 0.306]], "relaxed_in": "r²SCAN", "starting_structure": "a calculated one from the Materials Project"}, "ground_state": {"method": "r²SCAN", "program": "dft", "energy_above_hull_meV_per_atom": 63, "magnetic_order": "none"}, "notes_on_the_results": {"notes": ["Without the coupling, neither edge is a threefold level that lies clear of the other bands, so no split-off energy is given."]}, "run_times": {"this_property": ["r²SCAN+SOC single point with band energies (46 atoms, 24 k-points, with a search for the band edges over many further k-points): 52 s on 16 vCPUs (AMD EPYC)."]}}